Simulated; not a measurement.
{"formula": "CrI3", "space_group": "R-3", "property": "band gap", "method": {"name": "HSE06, without phonons or spin–orbit coupling, but for the values that name the coupling", "program": "dft", "known_error": "In our tests on 44 magnetic insulators of 3d metals, HSE06 missed the measured gap, mostly an edge of absorption, by 0.7 eV on average, and was usually too wide."}, "notes": ["The least direct gap is taken within one spin.", "That is with the moments along c, and is only an estimate, since a magnet's band edges may be other states in the two methods.", "Coordinates of k are in the reciprocal axes of the conventional cell.", "The remaining notes are on the crystal's structure and ground state.", "r²SCAN+U+rVV10 can choose the wrong magnetic order, or give one to a crystal that really has none."], "structure": {"cell": {"a": 6.914, "c": 19.917}, "sites": [["Cr", "6c", 0, 0, 0.1663], ["I", "18f", 0.0014, 0.3518, 0.4212]], "relaxed_in": "r²SCAN+U+rVV10 (U = 1 eV on Cr)", "starting_structure": "a calculated one from the Open Quantum Materials Database"}, "values": {"band_gap_eV": 1.81, "gap_type": "indirect", "valence_top_at": "Γ", "conduction_bottom_at": "zone-boundary point k = (0, 0, 1.5)", "least_direct_gap_eV": 1.95, "least_direct_gap_at": "zone-boundary point k = (0, 0, 1.5)", "band_gap_with_spin_orbit_eV": 1.44, "sizes_of_the_largest_moments_within_atomic_spheres_μB": {"Cr": 3.19}}, "measured": ["Measured on CrI3 (R-3): optical gap 1.5 eV (film, 1 layer, differential reflectance).", "Measured on CrI3 (R-3): optical gap 1.51 eV (film, 2 layers, 10 K, transmission absorption spectroscopy).", "Measured: ordered moment 3 μB (for Cr, 4 K, neutron powder diffraction)."], "ground_state": {"method": "r²SCAN+U+rVV10", "program": "dft", "energy_above_hull_meV_per_atom": 0, "band_gap_eV": 1.19, "band_gap_with_spin_orbit_eV": 0.82, "magnetic_order": "ferromagnetic"}, "notes_on_the_results": {"notes": ["Both edges belong to the majority spin.", "The gap with spin–orbit coupling is HSE06's, less the 0.37 eV that the coupling takes from the gap in r²SCAN+U+rVV10 on this structure."]}, "run_times": {"this_property": ["HSE06 single point with band energies (8 atoms, 3×3×3 k-mesh, bands at 3 k-points, spin-polarised): 30 s on 16 vCPUs (AMD EPYC)."]}}